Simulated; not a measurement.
{"formula": "TaO(PO4)", "space_group": "P4/n", "property": "Seebeck coefficient against doping and temperature", "of": {"carriers": "holes"}, "method": {"name": "Boltzmann equation at a constant relaxation time, on r²SCAN's bands with spin–orbit coupling", "program": "The DFT code and BoltzTraP2 26.3.1", "known_error": "In our only tests with gaps over 1 eV in r²SCAN, on three oxides and TiCoSb, whose gaps reach 2.2 eV, it fell short of all 14 measured coefficients, typically by a third."}, "notes": ["BoltzTraP2 interpolated the bands from 197 k-points that symmetry leaves distinct, and misses further points near the edges by about 2 meV.", "Each mass is that of one parabolic band with as many holes and the same conductivity or Seebeck coefficient.", "The values without an axis are for grains of all orientations side by side.", "While one sign of carrier conducts, the coefficient depends on how the relaxation time changes with energy, and not on its length. The second set of values has scattering in proportion to the density of states, which in doped crystals missed measurements by more, nearly always falling short, and sometimes had the wrong sign.", "Doping only moves the Fermi level in the static crystal's bands, which is crude at 10²¹ per cm³. Phonon drag and polarons are left out, and whether the crystal can be so doped or so heated isn't calculated.", "The remaining notes are on the crystal's structure and ground state.", "In a wide-gap oxide of Ti, V, Nb, Ta, Mo or W, the gap in r²SCAN is typically 0 to 15% below the measured edge of absorption, by our tests."], "caution": "Some of these results are doubtful; see the notes after them.", "structure": {"origin_choice": 2, "cell": {"a": 6.447, "c": 3.998}, "sites": [["Ta", "2c", 0.25, 0.25, 0.2677], ["P", "2a", 0.25, 0.75, 0], ["O", "2c", 0.25, 0.25, 0.7206], ["O", "8g", 0.0557, 0.738, 0.7821]], "relaxed_in": "r²SCAN", "starting_structure": "a calculated one from the Materials Project"}, "values": {"net_doping_per_cm3": [1e+18, 1e+19, 1e+20, 1e+21], "seebeck_coefficient_microvolt_per_K": {"300 K": [738, 539, 342, 155], "600 K": [813, 614, 416, 222], "900 K": [853, 654, 456, 259]}, "seebeck_coefficient_with_scattering_by_density_of_states_microvolt_per_K": {"300 K": [694, 496, 300, 125], "600 K": [782, 584, 386, 195], "900 K": [829, 630, 432, 238]}, "seebeck_coefficient_by_axis_microvolt_per_K": {"a": {"300 K": [728, 530, 332, 145], "600 K": [809, 611, 413, 220], "900 K": [856, 658, 460, 265]}, "c": {"300 K": [750, 552, 354, 165], "600 K": [817, 618, 420, 223], "900 K": [848, 650, 452, 253]}}, "conductivity_over_relaxation_time_1e18_per_ohm_m_s": {"300 K": [0.012, 0.12, 1.2, 11], "600 K": [0.01, 0.1, 1.0, 9.9], "900 K": [0.0093, 0.093, 0.92, 9.0]}, "conductivity_over_relaxation_time_by_axis_1e18_per_ohm_m_s": {"a": {"300 K": [0.0099, 0.099, 0.98, 8.8], "600 K": [0.0081, 0.081, 0.81, 7.7], "900 K": [0.0073, 0.073, 0.73, 7.1]}, "c": {"300 K": [0.016, 0.16, 1.6, 16], "600 K": [0.015, 0.15, 1.5, 14], "900 K": [0.013, 0.13, 1.3, 13]}}, "fermi_level_below_the_valence_band_top_eV": {"300 K": [-0.16, -0.1, -0.04, 0.04], "600 K": [-0.37, -0.26, -0.13, 0.0], "900 K": [-0.61, -0.43, -0.25, -0.06]}, "conductivity_mass_in_electron_masses": {"300 K": [2.4, 2.4, 2.4, 2.5], "600 K": [2.7, 2.7, 2.7, 2.8], "900 K": [3.0, 3.0, 3.0, 3.1]}, "seebeck_mass_in_electron_masses": {"300 K": [6.6, 6.6, 6.6, 6.4], "600 K": [5.9, 5.9, 5.9, 5.8], "900 K": [5.4, 5.4, 5.4, 5.3]}, "highest_power_factor_over_relaxation_time_1e10_W_per_m_K2_s": {"300 K": 27, "600 K": 49, "900 K": 61}, "doping_at_that_power_factor_per_cm3": {"300 K": 9e+20, "600 K": 1e+21, "900 K": 1e+21}, "seebeck_coefficient_at_that_power_factor_microvolt_per_K": {"300 K": 160, "600 K": 222, "900 K": 259}, "gap_of_these_bands_eV": 4.32}, "ground_state": {"method": "r²SCAN", "program": "dft", "energy_above_hull_meV_per_atom": 20, "magnetic_order": "none"}, "notes_on_the_results": {"notes": ["The bands have a gap of 4.32 eV, against a gap of 4.42 eV without spin–orbit coupling.", "Within 0.3 eV of their top, the valence bands have maxima at R (2 valleys, shared by 2 bands), at Γ (one valley, 0.07 eV lower), at Z (one valley, 0.07 eV lower) and at Z (one valley, 0.14 eV lower). Valleys with a barrier of under 15 meV between them count as one.", "The highest power factor is sought among the dopings of 10¹⁷ to 10²¹ per cm³ that give the coefficient the carriers' own sign, and leave the Fermi level within 0.5 eV of the gap. At 600 and 900 K it is still rising at one of those limits.", "The remaining notes are on the crystal's structure and ground state.", "The crystal lies 20 meV per atom above another structure of this formula, one from the Materials Project in space group Pnma."]}, "run_times": {"this_property": ["r²SCAN+SOC single point with band energies, 3 runs (14 atoms, 54 k-points): from 9 s (bands at 27 k-points) to 25 s (bands at 171 k-points) on 16 vCPUs (AMD EPYC), summing to 45 s.", "BoltzTraP2, band interpolation and Boltzmann transport (14 atoms, 16 bands, 197 irreducible k-points): 7 s on 4 vCPUs (AMD EPYC).", "BoltzTraP2, band interpolation and search for valleys (14 atoms, 16 bands, 197 irreducible k-points): 3 s on 4 vCPUs (AMD EPYC).", "Together these used 13 vCPU-minutes."]}}